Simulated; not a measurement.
{"formula": "Y2NiAg", "space_group": "P4/mmm", "property": "optical response and colour of a metal", "method": {"name": "r²SCAN", "program": "dft", "known_error": "In our tests on 21 metals, its reflectance near 633 nm missed the measured one by 4 percentage points in the median, but by 19 to 28 in copper, TiN and AuAl₂, and in an earlier test by 38 in VN."}, "notes": ["The spectrum is that of independent particles, without local fields or spin–orbit coupling. The free electrons' damping isn't calculated, but taken as 0.1 eV. The transitions between bands are smeared by 0.1 eV, and their lifetimes, which would smooth peaks and dips, are left out.", "A reflectance is a flat surface's at normal incidence, and the colour is that of its mirror reflection in daylight. They and ε are means over polarisations. The film is free-standing and has that mean ε, and the sunlight is AM1.5G. The sphere is far smaller than the wavelength, and a value for a range is a mean over photon energy.", "r²SCAN puts the filled d bands of Ag too high, so any transitions from them begin too low, in a true metal by some tenths of an eV.", "The lowest plasmon is taken as the first energy at which ε₁ rises through zero with an ε₂ under 2, or under 5 if that zero is sharp. The strongest peak of energy loss can lie far higher. Over 8 eV ε₁ often grazes zero, so the plasmon can be many eV wide, and another zero could have counted. Its energy hasn't been tested against measurement."], "values": {"unscreened_plasma_energy_of_free_electrons_eV": 5.47, "polarisation_of_plasmon_and_onset": "none, as they are those of the mean ε", "lowest_plasmon_eV": 11.79, "interband_onset_eV": null, "reflectance_percent": {"450 nm": 39, "550 nm": 44, "633 nm": 45, "650 nm": 46}, "permittivity_at_633_nm": {"ε1": -1.8, "ε2": 8.5}, "interband_ε2": {"0.5 eV": 30, "0.75 eV": 20, "1 eV": 18, "1.25 eV": 12, "1.5 eV": 9.4, "2 eV": 8.4, "3 eV": 6.3, "5 eV": 7.7}, "plasmonic_quality_−ε1/ε2_at_633_nm": 0.21, "colour_CIELAB": {"L*": 72, "a*": -2, "b*": 6, "C*": 6}, "sunlight_absorbed_by_an_opaque_piece_percent": 41, "daylight_through_a_10_nm_film_percent": 43, "width_of_hyperbolic_range_eV": 0.0, "absorption_of_a_small_sphere_in_water_um2_per_um3": {"400 to 700 nm": 28, "700 to 1350 nm": 8.8}, "mean_interband_ε2_from_800_to_2500_nm": 17}, "structure": {"cell": {"a": 3.45, "c": 7.203}, "sites": [["Y", "2g", 0, 0, 0.2274], ["Ni", "1c", 0.5, 0.5, 0], ["Ag", "1d", 0.5, 0.5, 0.5]], "relaxed_in": "r²SCAN", "starting_structure": "a calculated one from the Alexandria database"}, "ground_state": {"method": "r²SCAN", "program": "dft", "energy_above_hull_meV_per_atom": 34, "magnetic_order": "none"}, "notes_on_the_results": {"notes": ["The mean ε₁ first rises through zero at 2.85 eV, but with an ε₂ of 6.7 that is too damped to count as a plasmon. The lowest zero that is sharp, or has little loss, is the plasmon at 11.79 eV.", "Up to 8 eV, the mean ε₂ of the transitions between bands has a local peak of 10 at 4.4 eV. It is already over 1 at 0.3 eV, the lowest energy that is looked at, so no onset is given. A clear window, in which it stays under 1 just above the plasmon, is looked for only where the plasmon lies under 5 eV.", "At 633 nm, depending on the polarisation, it reflects 43% across c and 48% along c, a contrast of 6 points by the unrounded values.", "Between 0.5 and 5 eV, a small sphere of it in water absorbs with its most prominent peak at 2.81 eV, where its cross-section for each volume is 36 μm² per μm³ and ε is −0.49 + 5.6i for the polarisation that absorbs most. By 5 eV that cross-section has risen further, to 62. The sphere's plasmon needs ε₁ near −3.5 and a small ε₂.", "From 4.96 eV to 5.45 eV, ε₁ is negative for one polarisation and positive for another, and that is the widest of several such stretches. But to count as hyperbolic it has to be larger in size than ε₂ in both, and no such range is 0.05 eV wide. Within that stretch it comes nearest at 5.28 eV, where ε is −2.7 + 7.6i across c and 0.97 + 6.8i along c."]}, "run_times": {"this_property": ["r²SCAN single point with independent-particle optics (4 atoms, 648 k-points, 324-point k-mesh for the optics, 72 bands, k·p interpolation between the k-points): 35 s on 4 vCPUs (AMD EPYC)."]}}